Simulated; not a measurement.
{"fragment": "Al(CH3CH(CH2)CH3)(acac)", "formula": "AlC9H16O2", "abbreviations": {"CH3CH(CH2)CH3": "isobutyl, C4H9", "acac": "acetylacetonate, C5H7O2"}, "face": "NiAl(110)", "about": "Part of a network of reactions for the thermal atomic layer deposition of NiAl on itself. The slab was cut from the crystal at rev-vdW-DF2's lattice (a = 2.881 Å), and is 6.2 Å thick, with its lowest 50% of atoms held and Al and Ni outermost. In rev-vdW-DF2 it had the lowest surface energy of 8 endings of 5 low-index faces that aren't polar, each in its smallest cell, at chemical potentials midway between those of the film's equilibria with its two neighbouring solids. In rev-vdW-DF2's tests of this slab with Cl, CO and an adatom, a finer k-mesh than the energies' moved an energy of adsorption by up to 0.02 eV (1.2%), a wider cell (where the site was the same) by 0.01 eV (1.1%), and more held layers by 0.04 eV (2.9%), where the percentages are of those energies' mean size.", "method": "Plane-wave PAW DFT. rev-vdW-DF2 made the structures and vibrations, from starts that learned potentials proposed, and r²SCAN+rVV10, optB88-vdW and RPBE are single points on those structures. optB88-vdW is close kin to rev-vdW-DF2, so their agreement shows little, and RPBE has no dispersion, so it binds large fragments too weakly. A star marks what is adsorbed. Each fragment is alone in its cell on a clean face, where a film that grows is crowded and rough. Energies are electronic, with no zero-point energy unless they say so. The slab is Al56Ni56, with its lowest 56 atoms held, in a cell of 1.64 nm² by 25 Å, with a dipole correction. Its k-mesh is 2×2 shifted for structures and 3×3 for energies, which are extrapolated from a Gaussian smearing of 0.2 eV. Each energy had a search for lower electronic states. rev-vdW-DF2's also tested for a magnet, and the other methods have spin only where it found one. Free molecules and solids were relaxed in rev-vdW-DF2 too, in cells and meshes of their own, and each method has one cutoff for them and the slab. Atoms count as bonded within 1.22 times the sum of their covalent radii plus 0.1 Å, and hollows of different stacking aren't told apart. Wavenumbers are with the slab held still, so by the reduced mass the stretch of a bond to one of its atoms is too low, by up to about half where that atom is much the lighter.", "search": "The learned potential PET-MAD relaxed 112 starts, which were made by docking it at random sites. It then tried 96 changes to the lowest. Another learned potential relaxed 144 more starts. DFT relaxed 4 of the proposed structures.", "known_errors": ["Against 9 binding energies of H, O and small molecules on Ru, Rh and Ir, derived from measurements, the mean absolute error was 0.33 eV (29% of the mean size) in rev-vdW-DF2, 0.49 (43%) in r²SCAN+rVV10, 0.33 (29%) in optB88-vdW and 0.29 (25%) in RPBE. In rev-vdW-DF2, all of them were too strong. RPBE's error is mostly that of NH₃ and two alkanes, which it binds too weakly or not at all. In rev-vdW-DF2, 7 differences between them of over 0.2 eV (0.61 on average) were 25% off, and 100% had the right sign. So rev-vdW-DF2 missed our pass mark (0.2 eV and 25%, with differences under 50% off and 85% right in sign). Trends between faces are barely tested. No measured case had a halogen, a precursor or a large ligand, or was on Mo or a compound.", "In all 26 whole reactions that were checked against tabulated enthalpies (of metal halides, carbonyls and RuO₄), all four methods put the way from the gaseous precursor to the film too far uphill, by a mean 1.6 to 1.9 eV a molecule (47% to 57% of the mean size). Their spread doesn't show this error, and how it's shared among the steps is unknown.", "A random 75 early fragments were searched again, about three times as hard and from another seed. In rev-vdW-DF2 that found a state over 0.1 eV lower (3% of a mean formation energy) in 6 of them, by at most 0.8 eV. The larger ones among them had had about 50 to 65 starts on PET-MAD, where later ones have 112."], "first_starts_that_became_something_else_on_PET-MAD": {"Al(cyclo[C(CH3)(O)C(CH3)(O)CH])(CH3CH(CH2)CH3)*": 2, "Al(acac)* + CH3CH(CH2)CH3*": 1}, "formation_energy_eV": {"reaction": "Al(solid) + 9 CH4(g) + 2 H2O(g) → Al(CH3CH(CH2)CH3)(acac)* + 12 H2(g)", "rev-vdW-DF2": 4.57, "r²SCAN+rVV10": 5.38, "optB88-vdW": 4.11, "RPBE": 7.6, "range": "3.49 eV, 64% of their mean size (1.27 eV without RPBE)", "signs": "agree"}, "in_rev-vdW-DF2": {"bonded": "Al to 2 Al and 1 Ni", "bonds_to_the_slab_Å": {"Al1–Ni(s)": [2.42], "Al1–Al(s)": [3.11, 3.13]}, "own_bonds_Å": {"Al1–C2": 1.98, "C2–C5": 1.53, "C5–C7": 1.53, "C5–C11": 1.53, "C15–C19": 1.49, "Al1–O20": 1.86, "C19–O20": 1.3, "C19–C21": 1.4, "C21–C23": 1.4, "C23–C24": 1.49, "Al1–O28": 1.86, "C23–O28": 1.3}, "bader_charge_e": 0.46, "bader_charges_e": {"Al1": 2.23, "C2": -0.65, "C5": 0.08, "C7": 0.02, "C11": 0.01, "C15": 0.0, "C19": 0.71, "O20": -1.33, "C21": -0.04, "C23": 0.72, "C24": 0.0, "O28": -1.32}, "work_function_eV": {"clean": 4.87, "with_it": 4.18}, "d_band_centre_of_the_bonded_atoms_when_clean_eV": -1.54, "largest_move_of_a_slab_atom_Å": 0.07, "wavenumbers_cm-1": "29 32 41 51 61 65 74 78 98 122 132 147 157 173 187 204 235 260 262 327 341 351 386 407 422 479 515 578 617 630 641 676 785 805 890 934 936 938 941 986 992 1004 1009 1016 1043 1136 1161 1173 1176 1274 1277 1281 1332 1339 1343 1347 1362 1383 1397 1406 1423 1425 1427 1434 1446 1449 1506 1524 2705 2855 2857 2874 2917 2920 2921 2978 2981 2987 2988 2993 2993 3053 3055 3116", "poses_and_their_eV_above_it_on_the_structures_mesh": [["Al to 2 Al and 1 Ni", 0.0], ["Al to 2 Al and 1 Ni; O to 1 Al", 0.01], ["Al to 1 Ni", 0.01]], "structure_Å": "Al1 0.00 0.00 2.24; C2 0.87 -1.28 3.48; H3 1.97 -1.14 3.36; H4 0.64 -0.93 4.51; C5 0.53 -2.76 3.35; H6 0.65 -3.06 2.28; C7 1.49 -3.67 4.13; H8 1.25 -4.73 3.97; H9 2.53 -3.50 3.80; H10 1.43 -3.46 5.21; C11 -0.93 -3.05 3.73; H12 -1.11 -2.78 4.78; H13 -1.17 -4.11 3.60; H14 -1.63 -2.47 3.11; C15 -3.78 1.17 3.59; H16 -4.30 1.20 2.62; H17 -4.15 1.99 4.22; H18 -4.01 0.19 4.05; C19 -2.32 1.27 3.33; O20 -1.78 0.24 2.74; C21 -1.60 2.43 3.64; H22 -2.14 3.25 4.12; C23 -0.24 2.62 3.36; C24 0.44 3.91 3.64; H25 0.56 4.44 2.67; H26 -0.14 4.55 4.32; H27 1.45 3.74 4.03; O28 0.50 1.71 2.78; Al(s) 0.28 2.13 -0.04; Al(s) -2.09 0.46 -0.02; Ni(s) 0.26 -0.36 -0.13"}, "run_times": ["a search for a fragment's poses with the learned potential PET-MAD (140 atoms): 1,396 s on 16 vCPUs (Intel Xeon).", "relaxations with a learned potential, and not DFT (140 atoms): 40 s on one shared H100.", "rev-vdW-DF2 relaxation of a slab, 5 runs (112 to 140 atoms): 39 to 1,743 s each on 16 vCPUs (AMD EPYC, Intel Xeon).", "rev-vdW-DF2 single point on a slab, with a search for lower electronic states, 4 runs (112 to 140 atoms): 30 to 445 s each on 16 vCPUs (AMD EPYC).", "r²SCAN+rVV10 single point on a slab, with a search for lower electronic states, 2 runs (112 to 140 atoms): 181 to 364 s each on 16 vCPUs (AMD EPYC, Intel Xeon).", "optB88-vdW single point on a slab, with a search for lower electronic states, 2 runs (112 to 140 atoms): 49 to 119 s each on 16 vCPUs (AMD EPYC).", "RPBE single point on a slab, with a search for lower electronic states, 2 runs (112 to 140 atoms): 39 to 196 s each on 16 vCPUs (AMD EPYC, Intel Xeon).", "rev-vdW-DF2 force constants of an adsorbate by finite differences in the DFT code, 5 runs (140 atoms): 1,355 to 3,843 s each on 16 vCPUs (Intel Xeon)."]}